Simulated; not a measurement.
{"formula": "RbTcO2F4", "space_group": "P-42_1m", "property": "electric field gradients and quadrupole couplings", "method": {"name": "r²SCAN+rVV10", "program": "dft", "known_error": "In our tests on 74 crystals, 83 quadrupole couplings of various elements lay typically 10% from the measured ones, and within 25% four times in five, though small ones can be far off."}, "notes": ["The gradients are for atoms at rest. Vzz is the tensor's principal value of largest size. A coupling is the size of eQVzz/h, for the isotope's tabulated quadrupole moment Q (Stone, IAEA, INDC(NDS)-0833, 2021). A site's number counts its element's sites in the structure's order.", "The remaining notes are on the crystal's structure and ground state.", "The gap of a halide in r²SCAN+rVV10 is typically 25 to 35% too narrow, by our tests."], "structure": {"cell": {"a": 5.602, "c": 9.57}, "sites": [["Rb", "2c", 0, 0.5, 0.109], ["Tc", "2c", 0, 0.5, 0.6843], ["O", "4e", 0.1657, 0.6657, 0.5772], ["F", "4e", 0.157, 0.657, 0.848], ["F", "4e", 0.2667, 0.7667, 0.2848]], "relaxed_in": "r²SCAN+rVV10", "starting_structure": "a guess, made by putting other elements into another crystal's structure, and relaxing or resizing it with learned potentials"}, "values": {"sites": {"Rb": {"Vzz_1e21_V_per_m2": 2.39, "asymmetry": 0.67, "Vzz_axis": "at right angles to c", "isotope": "87Rb", "quadrupole_coupling_size_MHz": 7.73, "highest_NQR_line_MHz": 4.15}, "Tc": {"Vzz_1e21_V_per_m2": 11.0, "asymmetry": 0.77, "isotope": "99Tc", "quadrupole_coupling_size_MHz": 34.5, "highest_NQR_line_MHz": 5.45}, "O": {"Vzz_1e21_V_per_m2": 8.53, "asymmetry": 0.36, "isotope": "17O", "quadrupole_coupling_size_MHz": 5.28, "highest_NQR_line_MHz": 1.54}, "F1": {"Vzz_1e21_V_per_m2": 8.38, "asymmetry": 0.45}, "F2": {"Vzz_1e21_V_per_m2": 12.6, "asymmetry": 0.09}}}, "ground_state": {"method": "r²SCAN+rVV10", "program": "dft", "energy_above_hull_meV_per_atom": 12, "magnetic_order": "none"}, "run_times": {"this_property": ["r²SCAN+rVV10 single point with electric field gradients (16 atoms, 128 k-points): 18 s on 4 vCPUs (AMD EPYC)."]}}